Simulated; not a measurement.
{"formula": "Ni2P", "space_group": "P-62m", "property": "relaxed structure and ground state", "method": {"name": "LDA", "program": "dft", "in_general": "The crystal is relaxed with density functional theory in a plane-wave PAW code, using LDA, the local density approximation, with spin. DFT starts from a learned potential's guess (PET-MAD or PET-OMat) where that lies near the starting structure, and from the starting structure too where the guess goes far. A few collinear magnetic orders are tried wherever a moment survives, and the relaxation keeps the starting symmetry unless such an order lowers it. All this is at 0 K, for perfectly ordered crystals, without zero-point energy, spin–orbit coupling, a Hubbard U or long-range dispersion forces.", "caveats": ["Its PAW files were made for PBE, and in tests two programs' LDA formation energies typically differed by 0.01 eV per atom, and by 0.02 in oxides."]}, "structure": {"cell": {"a": 5.752, "c": 3.289}, "sites": [["Ni", "3f", 0.3998, 0, 0], ["Ni", "3g", 0.7405, 0, 0.5], ["P", "1a", 0, 0, 0], ["P", "2d", "1/3", "2/3", 0.5]], "relaxed_in": "LDA", "starting_structure": "a measured one from the Crystallography Open Database", "before_relaxation": {"space_group": "P-62m", "cell": {"a": 5.859, "c": 3.382}, "sites": [["Ni", "3f", 0.4043, 0, 0], ["Ni", "3g", 0.7425, 0, 0.5], ["P", "1a", 0, 0, 0], ["P", "2d", "1/3", "2/3", 0.5]]}}, "values": {"volume_Å3_per_atom": 10.47, "density_g_per_cm3": 7.84, "formation_energy_eV_per_atom": -0.586, "band_gap_eV": 0.0, "magnetic_order": "none"}, "measured": ["Measured at an unlisted temperature: a = 5.859 Å and c = 3.382 Å (Arkiv foer Kemi 23, 335, 1965; COD 1537576). The relaxed volume is 6.3% smaller. In the measured cell, the relaxed fractional coordinates put every atom within 0.03 Å of its measured place."], "notes_on_the_results": {"notes": ["Relaxed Ni₂P: space group P-62m, 9 atoms in the primitive cell, 10.47 Å³ per atom, 7.84 g/cm³", "Neighbours: Ni1 has 5 P (1 at 2.30 and 4 at 2.41 Å) and 6 Ni (2 at 2.56 and 4 at 2.61 Å). Ni2 has 4 P (2 at 2.16 and 2 at 2.22 Å) and 8 Ni (2 at 2.56, 2 at 2.59 and 4 at 2.61 Å) [NiP₄ tetrahedron, angles 96 to 115°]. P1 has 9 Ni (6 at 2.22 and 3 at 2.30 Å) [PNi₉ tricapped trigonal prism]. P2 has 9 Ni (3 at 2.16 and 6 at 2.41 Å) [PNi₉ tricapped trigonal prism].", "Formation energy: −0.586 eV per atom, from ferromagnetic fcc Ni (space group Fm-3m) and black P (space group Cmce; measured enthalpies usually start from red P or else from white P, which lies higher).", "Magnetism: no moments. No lower state came from starting with parallel spins.", "Band gap (LDA): none, so it is a metal. The density of states at the Fermi level, averaged over about 0.1 eV, is 0.65 per eV per atom."]}, "run_times": {"this_calculation": ["LDA single point, 5 runs (9 atoms): from 5 s (112 k-points, spin-polarised) to 10 s (1,215 k-points) on 4 vCPUs (AMD EPYC), summing to 34 s.", "LDA relaxation (9 atoms, 539 k-points, 6 steps): 9 s on 4 vCPUs (AMD EPYC).", "LDA single point with band energies (9 atoms, 588 k-points, bands at 209 k-points): 17 s on 4 vCPUs (AMD EPYC).", "Together these used 4.0 vCPU-minutes."]}}